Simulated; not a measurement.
{"formula": "Ag2HgSnTe3S", "space_group": "Cm", "property": "second-order optical susceptibility", "method": {"name": "r²SCAN perturbation theory to third order, for the electrons at low frequency with the ions held, on the structure from r²SCAN+rVV10", "program": "The DFT code, with our own scripts for the figures over directions", "known_error": "The error of these figures isn't known, since our tests against measurement counted no such run."}, "notes": ["The response has local fields but no excitons, and keeps r²SCAN's own gap, which is about 0.3 eV on its k-mesh, though a mesh can miss the band edges.", "If spin–orbit coupling, which this response leaves out, makes the real gap narrower than r²SCAN's is without it, the electrons' response is probably larger, and if it closes or inverts the gap these values don't hold.", "Where a cation has a lone pair, as Pb, Bi and Sn can, r²SCAN can greatly overstate the polar distortion, as it did in PbTiO₃ and Sn₂P₂S₆.", "The remaining notes are on the crystal's structure and ground state.", "The ground state's two gaps alone don't show whether spin–orbit coupling has inverted the bands.", "r²SCAN+rVV10 puts Cu's and Ag's filled d levels too high, so such a compound's gap is typically 0.6 to 1.1 eV too narrow, and can close."], "caution": "Some of these results are doubtful; see the notes after them.", "values": {"powder_d_pm_per_V": null, "largest_d_with_pump_and_harmonic_polarised_alike_pm_per_V": null}, "structure": {"cell": {"a": 8.739, "b": 8.94, "c": 7.628, "beta": 124.69}, "sites": [["Ag", "4b", 0, 0.219, 0], ["Hg", "2a", 0.5279, 0, 0.4713], ["Sn", "2a", 0.0243, 0, 0.4622], ["Te", "2a", 0.6351, 0, 0.1879], ["Te", "4b", 0.1214, 0.2446, 0.7298], ["S", "2a", 0.1451, 0, 0.2423]], "relaxed_in": "r²SCAN+rVV10", "starting_structure": "a calculated one from the Open Quantum Materials Database"}, "ground_state": {"method": "r²SCAN+rVV10", "program": "dft", "energy_above_hull_meV_per_atom": 46, "magnetic_order": "none"}, "notes_on_the_results": {"notes": ["This run failed a check, so its figures are only in these notes, as calculated, and aren't given as values. In r²SCAN+rVV10 the gap is only 0.22 eV, under our limit of 0.3 eV, below which a response of third order may be far off. In r²SCAN+rVV10 the least direct gap is only 0.26 eV, under our limit of 0.7 eV, below which a response of third order depends strongly on the gap, and may not be converged.", "d = χ⁽²⁾/2 in pm/V, with x along a, y along b and z normal to both: d₃₃ = −951, d₁₁ = −865, d₁₃ = −546, d₁₂ = +325, d₃₁ = −312, d₃₂ = +240, and symmetry gives the rest.", "Kurtz and Perry's root mean square over orientations, as for a powder, is 731 pm/V. With the pump and its harmonic polarised alike, d reaches 1573 pm/V, at θ = 38° from z and φ = 0° from x.", "The electrons' refractive index at low frequency is 3.347 for light polarised at θ = 75° from z and φ = 180° from x; 3.589 at θ = 15° from z and φ = 0° from x; 3.688 along b (x lies along a, and z is normal to a and b). Miller's ratio, the powder's d over the cube of the mean susceptibility of 11.6, is 0.473 pm/V. The run bounds its own numerical error at 3.51 pm/V in an entry of d."]}, "run_times": {"this_property": ["r²SCAN DFPT Raman tensors and χ⁽²⁾ with their ground state (8 atoms, 48 k-points, 567-point k-mesh for the density and further k-points of its own for the field's response): 38 min on 16 vCPUs (AMD EPYC)."]}}